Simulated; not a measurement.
{"formula": "Hf4ON", "space_group": "P2_1/c", "property": "Bader charges", "method": {"name": "r²SCAN, with Bader's analysis of the density", "program": "our DFT code", "known_error": "In our tests on over 100 crystals, our DFT code's and VASP's mean charges of an element differed by 0.01 e in the median, and by about 0.3 e at most, in perchlorates, where our DFT code's match a calculation with all the electrons."}, "notes": ["Sites are numbered by element in the order of the structure's list, and are given only where an element's atoms differ by 0.05 e or more.", "A Bader charge is not an oxidation state: in a salt it's usually smaller, and in an alloy it also counts how the atoms share the space.", "Our own script averages the atoms' charges, and gives any maximum of the density on a bond between two like atoms of a non-metal or metalloid to those atoms.", "Electrons between the atoms, as in an electride, count as an atom's unless the density has a maximum there.", "The values leave out spin–orbit coupling."], "structure": {"cell": {"a": 6.386, "b": 5.096, "c": 6.472, "beta": 119.56}, "sites": [["Hf", "4e", 0.1719, 0.2466, 0.8366], ["Hf", "4e", 0.3356, 0.7478, 0.165], ["O", "2a", 0, 0, 0], ["N", "2b", 0.5, 0, 0]], "relaxed_in": "r²SCAN", "starting_structure": "a calculated one from the Alexandria database"}, "values": {"mean_charges_e": {"Hf": 0.87, "O": -1.5, "N": -1.96}, "charges_of_unlike_sites_e": {"Hf1": 0.82, "Hf2": 0.91}, "mean_basin_volumes_Å3": {"Hf": 17.5, "O": 10.1, "N": 11.5}}, "ground_state": {"method": "r²SCAN", "program": "our DFT code", "energy_above_hull_meV_per_atom": 41, "magnetic_order": "none"}, "run_times": {"this_property": ["Our DFT code, r²SCAN single point with Bader charges (12 atoms, 504 k-points): 30 s on 16 vCPUs (AMD EPYC)."]}}